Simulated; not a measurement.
{"formula": "HfPtSi", "space_group": "Pnma", "property": "core-level shift in X-ray photoemission", "of": {"line": "Hf 4f", "reference": "hafnium, in space group 194"}, "method": {"name": "r²SCAN without spin–orbit coupling, with a core electron lifted to the Fermi level on one atom in a supercell of 48 atoms, and the valence electrons relaxed (ΔSCF). Our own script subtracts the reference crystal's result", "program": "VASP 6.6.1", "known_error": "In our tests on 43 lines of metals it missed the measured shifts by 0.3 eV on average, and Pd's and Pt's in intermetallics were about 0.6 too high."}, "notes": ["A positive shift is a higher binding energy than the reference's. The initial-state part is from the level's depth in the ground state, and the screening part is positive where the hole is screened less well than in the reference. Satellites, vibrations and surfaces are left out.", "The level's depth is from the crystal's own cell, and the screening part from two runs of the supercell with the same settings, with the hole and without. There the hole's atom is a species of its own, and the others may have softer PAW files.", "The reference was calculated at its measured structure."], "structure": {"cell": {"a": 6.565, "b": 3.887, "c": 7.524}, "sites": [["Hf", "4c", 0.0251, 0.25, 0.177], ["Pt", "4c", 0.145, 0.25, 0.5656], ["Si", "4c", 0.2611, 0.25, 0.8776]], "relaxed_in": "r²SCAN", "starting_structure": "a measured one from the Crystallography Open Database"}, "values": {"binding_energy_from_the_fermi_level_eV": 14.76, "binding_energy_shift_eV": 0.56, "initial_state_part_eV": 0.34, "screening_part_eV": 0.22, "counted_from": "the Fermi level", "reference_counted_from": "the Fermi level"}, "ground_state": {"method": "r²SCAN", "program": "our DFT code", "energy_above_hull_meV_per_atom": 0, "magnetic_order": "none"}, "run_times": {"this_property": ["VASP, r²SCAN ground state with its core levels, 2 runs: 29 s (2 atoms, 5,733 k-points) and 3.6 min (12 atoms, 480 k-points) on 16 vCPUs (AMD EPYC).", "VASP, r²SCAN ΔSCF core-level binding energy from a ground state and a core-hole run, 2 runs: 8.0 min (36 atoms, 48 k-points) and 17 min (48 atoms, 32 k-points) on 16 vCPUs (AMD EPYC).", "Together these used 7.6 vCPU-hours.", "Its runs, timed or not, include those on its reference."]}}